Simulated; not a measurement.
{"formula": "Mg2Co3Ni", "space_group": "R-3m", "property": "relaxed structure and formation energy", "method": {"name": "r²SCAN", "program": "dft", "known_error": "On magnetic metals in our tests, it missed measured formation enthalpies by 0.08 eV per atom and volumes by 2% on average. Its competing phases and elements may have used any of our builds. Put on one zero, their energies agreed within 0.13 meV per atom in nine of ten, but about one magnetic run in fifty ended in another state."}, "notes": ["A learned potential took the relaxation's first steps, and DFT finished it. No distortion of lower symmetry was looked for, except any that an order of spins or orbitals brings, so the crystal may be unstable against one.", "The hull is built from a list of measured and predicted phases of these elements, in the same method. Most of those were relaxed by a learned potential and then loosely by DFT, which in a few left the potential's cell as it was.", "In our tests the cohesive energies of 22 transition metals missed by 0.4 eV per atom on average, and a compound carries its elements' errors in proportion.", "The states at the Fermi level are averaged over about 0.1 eV.", "The formation energy is relative to hcp Mg, ferromagnetic fcc Co (lower in r²SCAN than its usual form) and ferromagnetic fcc Ni.", "Our list of phases has no other structure of this formula, so none was compared.", "r²SCAN puts the magnetic metals Cr, Fe and Co too low in energy beside many of their compounds, so one that has been made can seem unstable, most of all where that element is among its competing phases. In our tests, the formation energies of CoSb, Co₂P, Zr₂Co, HfCo₂, FeGe, FeSi and Cr₃Si lay about 0.1 to 0.2 eV per atom above measured ones, but those of Pt's alloys with Cr or Fe (CrPt₃, FePt, FePt₃ and Fe₃Pt) lay about as far below.", "r²SCAN can give a metal moments that are too large, or that the real one lacks, and can choose the wrong order."], "values": {"formation_energy_eV_per_atom": -0.011, "energy_above_hull_meV_per_atom": 50, "cohesive_energy_eV_per_atom": 3.72, "band_gap_eV": 0.0, "states_at_fermi_level_per_eV_per_atom": 0.71, "unenhanced_sommerfeld_coefficient_mJ_per_K2_per_mol_of_atoms": 1.67, "density_g_per_cm3": 5.95, "volume_Å3_per_atom": 13.21, "magnetic_order": "ferromagnetic", "kind_of_order_is_decided_in_this_method": true, "net_moment_μB_per_formula_unit": 5.23, "dimensions_of_bonding": 3, "is_polar": false, "nearest_neighbours_Å": {"Co–Co": 2.37, "Co–Ni": 2.45, "Mg–Ni": 2.79}, "neighbours": {"Mg": "3 Ni at 2.79 Å, 9 Co (6 at 2.83 and 3 at 2.87 Å) and 4 Mg (3 at 2.92 and 1 at 3.07 Å)", "Co": "4 Co at 2.37 Å, 2 Ni at 2.45 Å and 6 Mg (4 at 2.83 and 2 at 2.87 Å) [icosahedron]", "Ni": "6 Co at 2.45 Å and 6 Mg at 2.79 Å [icosahedron]"}, "lowest_mixture_of_other_formulas": [{"formula": "Mg2Ni", "space_group": "P6_222", "share_of_atoms": 0.5, "formation_energy_eV_per_atom": -0.123, "structure_is_from": "the Materials Project"}, {"formula": "Co", "share_of_atoms": 0.5}], "energy_above_that_mixture_meV_per_atom": 50}, "structure": {"cell": {"a": 4.748, "c": 12.18}, "sites": [["Mg", "6c", 0, 0, 0.3741], ["Co", "9d", 0.5, 0, 0.5], ["Ni", "3a", 0, 0, 0]], "relaxed_in": "r²SCAN", "before_relaxation": {"source": "a calculated one from the Alexandria database", "space_group": "R-3m", "cell": {"a": 4.768, "c": 12.19}, "sites": [["Mg", "6c", 0, 0, 0.3755], ["Co", "9d", 0.5, 0, 0.5], ["Ni", "3a", 0, 0, 0]]}}, "run_times": {"relaxation_and_ground_state": ["The learned potential PET-OMat, first guess at the structure, which DFT may not use (6 atoms): 9 s on 4 vCPUs (AMD EPYC).", "r²SCAN single point, 8 runs: from 6 s (6 atoms, 8×8×8 k-mesh, light settings) to 27 s (6 atoms, 8×8×8 k-mesh, spin-polarised, light settings) on 4 vCPUs (AMD EPYC), summing to 2.2 min.", "r²SCAN single point, 8 runs (spin-polarised): from 12 s to 28 s (both of those: 12 atoms, 256 k-points, light settings) on 16 vCPUs (AMD EPYC), summing to 2.5 min.", "r²SCAN relaxation, 6 runs (spin-polarised): from 11 s (6 atoms, 8×8×8 k-mesh, 6 steps) to 29 s (12 atoms, 648 k-points, 5 steps) on 16 vCPUs (AMD EPYC), summing to 1.9 min.", "r²SCAN single point with band energies (6 atoms, 1,296 k-points, bands at 288 k-points, spin-polarised): 19 s on 16 vCPUs (AMD EPYC).", "Together these used 86 vCPU-minutes."]}}